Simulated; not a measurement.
{"formula": "BiSe2", "space_group": "C2/m", "property": "point defect", "of": {"defect": "O on Se's site", "site": ["Se", "4i", 0.3126, 0, 0.3795]}, "method": {"name": "r²SCAN+rVV10 supercell at one k-point, searched from several starting structures in PBEsol, corrected for its size, and set against HSE06's band edges", "program": "VASP 6.6.1, with our DFT code for the band edges and the permittivity, and pydefect 0.10.1 for the correction"}, "notes": ["Charges from +2 to −2 were calculated, in a supercell of 48 atoms whose images lie 10.9 Å apart. There, at one mean-value k-point, away from Γ, VASP relaxed 18 defect structures with PBEsol, and then, with r²SCAN+rVV10, the best at each charge that the defect held. A relaxation stops, often at its first step in the second functional, once it is predicted to gain under 4 meV more in the first or 8 meV in the second, and that gain is counted. One that runs out of steps may have up to 50 meV left. The size correction (after Kumagai and Oba) uses a static permittivity of 16 to 101 by axis, from our DFT code's perturbation theory with r²SCAN. That functional gives this crystal a direct gap of only 0.54 eV, so the permittivity is a rough one, from a coarse k-mesh that avoids the points of high symmetry. Of two sites it is on the one that is lowest at a charge of 0, by 0.54 eV in PBEsol. Its other charges were started only there, and on another site its levels may differ.", "O₂ is taken as no richer than at 1000 K and 1 bar, and all else is at 0 K.", "An electron that might trap itself beside it wasn't sought. Only the nearest neighbours are listed, so longer bonds may be left out.", "The remaining notes are on the crystal's structure and ground state.", "A crystal with this formula and space group has been made, but this one began from another, predicted structure, and needn't have the same arrangement of atoms.", "The ground state's two gaps alone don't show whether spin–orbit coupling has inverted the bands.", "Without spin–orbit coupling, the gap in r²SCAN+rVV10 of a compound of Pb, Bi or Po can be far wider than the real one, as it is in PbTe and Bi₂Te₃.", "With spin–orbit coupling a gap in r²SCAN+rVV10 is usually too narrow, unless the bands are inverted, so it needn't be nearer the real one than the gap without."], "caution": "Some of these results are doubtful; see the notes after them.", "values": {"host_band_gap_eV": 0.79, "stable_charges": [0], "transition_levels": [], "formation_energy_with_fermi_level_at_valence_band_top_eV": {"+2": 1.43, "0": 0.68, "-2": 2.61}, "formation_energy_with_fermi_level_in_mid_gap_eV": 0.68, "growth_for_these_energies": {"favours_the_defect": "most", "chemical_potentials_from_elements_at_0_K_eV": {"O": -1.69, "Se": 0.0}, "in_equilibrium_with": ["the phases into which the crystal would decompose, in its place", "solid Bi₂Se₃ from the Materials Project", "solid Bi₂O₂Se from the Materials Project"]}}, "structure": {"cell": {"a": 10.944, "b": 4.174, "c": 9.276, "beta": 127.7}, "sites": [["Bi", "4i", 0.0419, 0, 0.3251], ["Se", "4i", 0.3126, 0, 0.3795], ["Se", "4i", 0.4181, 0, 0.0426]], "relaxed_in": "r²SCAN+rVV10", "starting_structure": "a calculated one from the Alexandria database"}, "ground_state": {"method": "r²SCAN+rVV10", "program": "our DFT code", "energy_above_hull_meV_per_atom": 41, "magnetic_order": "none"}, "notes_on_the_results": {"notes": ["Aligned by the mean electrostatic potential, HSE06's valence-band top lies 0.18 eV below r²SCAN+rVV10's, and its conduction-band bottom 0.11 eV above r²SCAN+rVV10's, whose gap is 0.50 eV with the supercell's settings. These values leave out spin–orbit coupling, which narrows the ground state's gap by 0.36 eV. Unless it is said below, a deep level stays put while those edges move, so its depth changes by that edge's shift.", "The defect is neutral at every Fermi level, with no level in the gap. No positive state was found to be stable in the gap (though the crossing (+2/0) lies only 0.37 eV inside the valence band). No negative state was found to be stable in the gap (though the crossing (0/−2) lies only 0.17 eV inside the conduction band).", "At a charge of 0, it has 3 Bi at 2.15 to 2.38 Å and 1 Se at 3.26 Å, where Se had 3 Bi at 2.68 to 3.01 Å and 1 Se at 3.26 Å, and lies 0.9 Å off the site.", "At a charge of −2 it or the atoms near it can rearrange, but the best such structure that was found misses being stable by 0.35 eV where it comes nearest: it has 2 Bi at 2.10 to 2.20 Å and 1 Se at 3.32 Å, where Se had 3 Bi at 2.68 to 3.01 Å and 1 Se at 3.26 Å (of which 1 Bi is now 3.45 Å away), and lies 0.7 Å off the site.", "These energies put the crystal 41 meV per atom above its competing phases of other formulas, so it is taken as level with them, which narrows the chemical potentials' range or fixes them.", "The remaining notes are on the crystal's structure and ground state.", "Another structure of this formula, one from the Materials Project in space group C2/m too but with its atoms arranged differently, lies 26 meV per atom below the crystal."], "on_the_method": {"known_error": "This sort of defect wasn't checked systematically, but donors' levels deeper than 0.1 eV were 0.4 eV from measured ones on average, and anion vacancies' 0.6 eV; formation energies were 0.5 eV off for Schottky and Frenkel pairs, nearly all in halides, and a like calculation of neutral oxygen vacancies was 0.8 eV off."}}, "run_times": {"this_property": ["Our DFT code, r²SCAN single point, 2 runs (6 atoms): 7 s (72 k-points) and 15 s (240 k-points) on 4 vCPUs (AMD EPYC).", "Our DFT code, r²SCAN single point with band energies (6 atoms, 160 k-points, bands at 226 k-points): 12 s on 16 vCPUs (AMD EPYC).", "Our DFT code, r²SCAN single point with band energies, 2 runs (6 atoms, 160 k-points): 14 s (bands at 60 k-points) and 18 s (bands at 101 k-points) on 4 vCPUs (AMD EPYC).", "Our DFT code, HSE06 single point with band energies (6 atoms, 108 k-points, bands at 9 k-points): 2.4 min on 16 vCPUs (Intel Xeon).", "Our DFT code, r²SCAN single point with band energies (6 atoms, 135 k-points, bands at 4 k-points): 14 s on 4 vCPUs (Intel Xeon).", "Our DFT code, r²SCAN DFPT permittivity and Born charges with their ground state (6 atoms, 60 k-points): 2.0 min on 16 vCPUs (Intel Xeon).", "Our DFT code, r²SCAN DFPT Γ-point phonons with their ground state (6 atoms, 60 k-points): 3.4 min on 16 vCPUs (Intel Xeon).", "pydefect, finite-size charge corrections, 17 runs: 2 to 5 s each on 4 vCPUs (Intel Xeon), summing to 48 s.", "Its runs, timed or not, include those on the perfect crystal, and any on an element, but not those behind its hull of competing phases."]}}